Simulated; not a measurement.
{"title": "Selective deposition: MoOCl₄ [tetrachlorooxomolybdenum] on a layer of the inhibitor butanal on bare TiN(100)", "layer": {"each_molecule_binds_by": "butanal → C₄H₇O* + ½ H₂", "molecules_in_the_full_cell": 10, "molecules_per_nm2": 5.6, "note": "The layer is taken as given here, whether or not it would form and last at a process's temperature."}, "notation": "A star marks what is bound to the surface, and an inhibitor's group is written as its formula in square brackets.", "series": [{"series": "Selective deposition: MoOCl₄ [tetrachlorooxomolybdenum] on a layer of butanal on each surface", "what_changes": "the surface"}, {"series": "Selective deposition: each precursor on a layer of butanal on bare TiN(100)", "what_changes": "the precursor"}, {"series": "Selective deposition: MoOCl₄ [tetrachlorooxomolybdenum] on a layer of each inhibitor on bare TiN(100)", "what_changes": "the inhibitor"}], "method": {"slab": "The slab was cut from the bulk crystal, with 4 atomic layers. The lowest 2 are held at the bulk's places. Its pattern was then repeated in a wider cell. Learned potentials proposed the layer's packing. For this record DFT relaxed all but the 80 held atoms of the slab's 280 (Ti₈₀C₄₀H₇₀N₈₀O₁₀), in a periodic cell of 13.36 by 13.36 Å at 90° (1.78 nm²) that is 30 Å high. Those atoms and that height are the full layer's.", "dft": "Plane-wave PAW DFT, with a cutoff of 540 eV (around which the plane waves fade out), a 2×2 mesh of k-points shifted from Γ by 0.5 and 0.5 of a step, Gaussian smearing of 0.2 eV and a dipole correction. Each gas is one molecule in a box, at the same cutoff. Structures were converged on r²SCAN+rVV10's own forces, to 0.05 eV/Å, or at worst 0.1, unless a doubt says otherwise, by our optimiser, in which a learned potential only chooses the next point. Each energy is then a single point with a search for lower electronic states, magnetic ones included. The values in optB88-vdW and rev-vdW-DF2 are such single points on r²SCAN+rVV10's structures, and not those methods' own minima or saddles.", "search": "The structures were proposed by the potential PET-MAD (PET-MAD-S 1.6, learned from r²SCAN without spin), with D3(BJ) added. For binding, the whole precursor was dropped on the layer from up to 40 starts, and the lowest were briefly annealed with the layer. A reaction's own start counts as bound too, unless the potential's way in to it has a hump that would hinder it. A lower start behind such a hump is noted, or listed as a reaction if it binds by over 1.8 eV. Each search's energies count from the lowest, in DFT, of a few forms of the layer alone, among them any lower one that it had itself made. These reactions were searched, unless a note says otherwise: the sort that is fastest on the clean face and up to two others, at the roomiest places that the layer leaves, and the likeliest of a few sorts of attack on the inhibitor. For each, the precursor was lowered into the layer from up to 40 starts, held with its bonds half made, and annealed. The lowest structures were climbed to saddles, or scanned along those bonds. Where the top was low, the precursor was also drawn back out by stages, to look for a higher point on its way in. DFT then converged the best path's top and its products, but didn't follow the path between them. A saddle has a negative curvature in DFT along the reacting bonds, and may have soft unstable motions besides. Where none was reached, the top is a structure that springs held, without the springs' energy, which can lie above or below the true saddle. Where the way in has a top too, the values are for the one whose free energy at 500 K is estimated to be higher, and each rate takes whichever is higher by its own method and temperature. A second learned potential also annealed some of the best structures, and its structure is used where DFT found that clearly lower. A lower pose or path, or another reaction altogether, may exist.", "warnings": "The optimiser's points go through the program's interface for dynamics, which can warn of a trajectory's energy whenever the search jumps to an unrelated structure. A real change of electronic state at a given structure shows against its single point, and is then listed as a doubt.", "states": "All of these are r²SCAN+rVV10's, unless a key names another method. An atom's number is its place in the cell, and a bonded neighbour is any atom within about 1.3 times the sum of the covalent radii, which at a saddle can be a mere contact. Energies count from the surface before the step, with any arriving gas far away. Atoms' moments are Hirshfeld's. The dipole is the whole cell's, and is positive where its positive end is on top. The room above a site is the mean distance to the inhibitors' nearest heavy atom from points 1.5, 3 and 4.5 Å above it, each counted up to 6 Å. Positions are those of the precursor and the atoms that hold it, with the vacuum along +z.", "rates": "Rates are by transition-state theory, from each named method's energies on r²SCAN+rVV10's structures, with a value for each temperature. The spread is the range of the methods' logarithms. rev-vdW-DF2 and optB88-vdW are close kin, so their agreement shows little. Gases are ideal, with their translation, rigid rotation, symmetry number and spin. Vibrations from the clean face are r²SCAN+rVV10's harmonic ones for the same sort of state without the inhibitor, so they leave out any entropy that crowding takes. Estimated vibrations come from a rule of ours, which turns a gas's rigid motions into soft vibrations and is fitted to calculated ones, so their prefactors are only typical ones. On 919 calculated states, most of them outside that fit, it misses the free energy's thermal part by 12% on average (about 13-fold in a rate at 280 °C), and by far more with bulky ligands, so it's shifted to match a like calculated state where there is one. Every site is taken to cover 0.2 nm², to match the calculated one, to ignore its neighbours and to trap each molecule that strikes it while it's empty. Desorption follows from that by detailed balance. “At once” marks a constant over kT/h, about 10¹³ s⁻¹, where this theory fails and no spread is given. A reaction's rate is how fast an unreacted site is converted for good, if that were its only reaction. A product can fall back until its by-product leaves, or until a further step uses it up, which is assumed to take a second. Only the time that a site spends unreacted is counted, so a rate can exceed that step's. The rate includes the wait for a molecule, so it can't exceed the collisions, and methods that all reach that limit may still differ on the barrier. Tunnelling, other conformers and a weakly bound molecule's free gliding are left out, so the spread isn't the whole error. These are single steps on an ideal face, and not rates of growth. An unbonded top on the way in has a loose molecule's estimate, plus 0.14 eV at 500 K, which is the mean excess of six such tops' own vibrations on oxides."}, "known_errors": ["This method's transition states missed our check against measurements: r²SCAN+rVV10 put 18 of 19, mostly of small molecules on silicon and metals, lower against the gas than experiments do, and was off by 0.38 eV on average (76% of their mean size, or 3.7 decades in a rate at 250 °C), and rev-vdW-DF2 by 0.30 eV (59%). A second check judged r²SCAN+rVV10's mean errors by pass marks that we fixed beforehand. Its measurements are mostly of small molecules, and its desorptions mostly of weakly bound ones, near 200 K. The 55 free-energy barriers to desorption from metals were 22% off, mostly too high, which passes, but is no better than guessing one value for all (rev-vdW-DF2 was 30% off, mostly too low, and misses). Without Au and Ag r²SCAN+rVV10's error is 32%, which would miss. The 31 on bare oxides and graphite were 18% off, which passes (rev-vdW-DF2 was 29% off, and misses). The 20 prefactors of desorption were 1.5 decades off, mostly too high, which only just passes, but is no better than guessing one value for all. The 16 free-energy barriers to a first reaction on metals were 26% off, mostly too low, which misses (rev-vdW-DF2 was 26% off, mostly too low, and misses). The 14 free-energy barriers to a layer's decomposition on metals were 51% off, mostly too high, which misses, and is no better than guessing one value for all (rev-vdW-DF2 was 50% off, and misses). The worst was four times too high, in a perfect layer that left its fragments no free site, and 3 more layers gave no value. The 10 chances that a precursor reacts at a collision were 4.2 decades off, too high in 8, which misses, and is no better than guessing one value for all (rev-vdW-DF2 was 4.0 decades off, too high in 8, and misses). About half of those references are our estimates from the dose that saturates a face, whereas the calculation is for its best site. The 12 chances that H₂ or CH₄ reacts at a collision with a metal were 1.6 decades off, too high in 12, which passes (rev-vdW-DF2 was 1.0 decades off, too high in 10, and passes). The 43 full layers' densities were 27% off, which misses. On metals the outcome was right for 42 of 43 molecules that react on heating, and 18 of 27 that leave whole, which misses. Another 5 of its slowest cases hadn't ended. No rate was checked for a precursor of Mo, Ru or Hf, on a native oxide, or for any precursor on a layer.", "The layer is one packing in a small periodic cell, on an ideal slab, and a missing molecule repeats in every cell. A real layer has a range of gaps, and boundaries and dirt, and can spread aside to make room. A co-reactant can also change it, as by hydrolysing a silane's remaining ligands. So these numbers don't say whether a real film grows. No barrier in a layer has been checked against a measurement.", "Forty cases on layers were searched again, from another seed and with twice the effort. In r²SCAN+rVV10, 76 bound states moved by 0.06 eV on average (5% of the binding), and three were lower by 0.2 to 0.9 eV. 126 reactions' tops moved by 0.15 eV (13% of their mean distance from the gas's level): 12 were lower by 0.2 to 1.3 eV, and 14 higher by 0.2 to 1.0. So the fastest rate at 250 °C moved over a hundredfold on 17 of 75 faces. Both searches share their potentials and their rules for sites, and can miss the same path.", "Outside the rates, energies are electronic ones, extrapolated to no smearing, with no zero-point, thermal or entropy terms and no spin–orbit coupling. They hold for this slab and coverage, and the slab's size wasn't varied for this case.", "These are calculated steps on ideal slabs, and no forecast of whether or where a film grows, even where the methods agree. A rule that we built on such steps called 22 of 50 published cases of selective deposition rightly (44%), where always saying “no selectivity” gets 25."], "on_the_full_layer": {"the_layer_alone": {"room_above_the_roomiest_site_Å": 2.5, "work_function_eV": 3.6, "dipole_e_Å": -1.1}, "binding": {"doubts": ["Some of these results are doubtful; see the notes after them."], "value": {"quantity": "adsorption energy of the whole precursor, which is negative where it binds", "eV": {"r²SCAN+rVV10": -1.7, "optB88-vdW": -1.71, "rev-vdW-DF2": -1.38}, "agreement": "The slab's 3 methods with dispersion agree on the sign, and span 0.33 eV, or 19% of r²SCAN+rVV10's value."}, "held_by": "the charge that it has traded with the surface, with no bond or hydrogen bond, going by distances", "shortest_distances_Å": {"its Cl to an inhibitor's H": 2.7}, "height_of_its_Mo_above_the_undisturbed_layer's_highest_heavy_atom_Å": 0.4, "bader_charge_of_the_bound_molecule_e": -0.8, "notes_on_the_results": {"doubts": ["The bound precursor is partly or wholly an ion, with no bond to the face or the layer. Such ions repel, so this binding holds only for about one to a cell, and doesn't show that they would fill the sites. No hybrid checked that transfer of charge, which semilocal functionals tend to overstate."]}}, "reactions": [{"sort": "scission of its Mo–Cl bond", "equation": "MoOCl₄ → MoOCl₃* + Cl*", "outcome": "Its products didn't keep their bonds as DFT relaxed them."}, {"sort": "an attack at the O that anchors the inhibitor, with a ligand going to the face's Ti", "equation": "[C₄H₇O]* + MoOCl₄ → Cl* + [C₄H₇O]MoOCl₃*", "outcome": "Its products lie above any top that was found, so it rises to them.", "values": [{"quantity": "reaction energy with all the products on the surface, from the layer and the gas apart", "eV": {"r²SCAN+rVV10": -1.27, "optB88-vdW": -0.83, "rev-vdW-DF2": -0.33}, "agreement": "The slab's 3 methods with dispersion agree on the sign, and span 0.94 eV, or 74% of r²SCAN+rVV10's value."}], "states": [{"state": "the products on the surface", "energy_eV": -1.27, "lengths_Å": {"Mo281–O213": 2.23, "Cl283–Ti134": 2.27, "Mo281–Cl283": 3.76}, "height_of_its_Mo_above_the_undisturbed_layer's_highest_heavy_atom_Å": -3.2, "bonded_neighbours_Å": {"Ti134": "N147 2.10, N152 2.11, N146 2.12, N151 2.13, N114 2.15, Cl283 2.27", "O213": "C212 1.35, Ti135 2.00, Mo281 2.23", "Mo281": "O282 1.88, O213 2.23, Cl285 2.30, Cl286 2.30, Cl284 2.33", "Cl283": "Ti134 2.27"}, "bader_charges_e": {"Ti134": 1.98, "O213": -1.24, "Mo281": 2.03, "Cl283": -0.62}, "moments_muB": {"cell": 2.03, "Ti134": 0.0, "O213": 0.04, "Mo281": 1.55, "Cl283": 0.0}, "work_function_eV": 4.2, "dipole_e_Å": -1.69}], "positions_Å": {"the products on the surface": "N114 1.33 4.01 10.25; Ti129 2.69 7.93 12.67; Ti134 1.34 3.99 12.40; Ti135 4.00 5.33 12.35; N146 -0.67 4.66 12.29; N147 2.01 5.98 12.28; N151 0.66 1.98 12.25; N152 3.33 3.33 12.25; C212 5.06 4.20 14.70; O213 4.13 5.11 14.34; Mo281 3.46 6.51 15.95; O282 2.83 7.49 14.47; Cl283 1.36 3.67 14.65; Cl284 3.13 4.53 17.13; Cl285 5.73 6.78 16.17; Cl286 3.06 7.51 17.98"}}], "note_on_the_rates": "They have each molecule wait as the bound ion, whose coverage isn't known. For the gas meeting an empty site, which is an upper limit, the fastest has a log10 rate of -3.3 per site per second at 250 °C in r²SCAN+rVV10.", "rates": {"celsius": [250, 400, 550], "gas_pressure_Pa": 10, "log10_collisions_with_a_site_per_second": [4.2, 4.1, 4.1], "the_whole_molecule": {"vibrations": "estimated", "entropy_of_adsorption_J_per_mol_K_at_400_C_and_1_bar": -166, "desorption": {"log10_prefactor_per_second_at_400_C": 16.6, "arrhenius_activation_energy_eV_at_400_C": {"r²SCAN+rVV10": 1.56, "rev-vdW-DF2": 1.23, "optB88-vdW": 1.57}, "log10_rate_constant_per_second": {"r²SCAN+rVV10": [1.5, 4.9, 7.0], "rev-vdW-DF2": [4.7, 7.4, 9.0], "optB88-vdW": [1.4, 4.8, 7.0], "spread": [3.3, 2.6, 2.0]}}, "log10_share_of_sites_taken_if_it_did_not_react": {"r²SCAN+rVV10": [0.0, -0.9, -3.0], "rev-vdW-DF2": [-0.6, -3.2, -5.0], "optB88-vdW": [0.0, -0.8, -2.9], "spread": [0.6, 2.4, 2.1]}}, "reactions": [{"equation": "[C₄H₇O]* + MoOCl₄ → Cl* + [C₄H₇O]MoOCl₃*, where the inhibitor's group is in square brackets", "note": "Its energy rises all the way to its products, with no transition state. By r²SCAN+rVV10 at 250 °C its product mostly falls back, so its rate rests on the assumed further step, and would be higher if that is quicker.", "vibrations": "estimated", "log10_rate_of_first_reaching_its_product_per_site_per_second": {"r²SCAN+rVV10": [4.2, 4.1, 4.1], "rev-vdW-DF2": [0.6, 0.2, -0.1], "optB88-vdW": [2.8, 3.7, 2.9], "spread": [3.6, 3.9, 4.2]}, "log10_rate_per_site_per_second": {"r²SCAN+rVV10": [-5.9, -6.0, -7.6], "rev-vdW-DF2": [-12.4, -12.9, -13.3], "optB88-vdW": [-10.2, -9.3, -10.3], "spread": [6.5, 6.9, 5.7]}}]}}, "on_the_layer_with_one_molecule_missing": {"the_layer_alone": {"room_above_the_roomiest_site_Å": 2.6, "work_function_eV": 3.65, "dipole_e_Å": -1.14}, "binding": {"doubts": ["Some of these results are doubtful; see the notes after them."], "value": {"quantity": "adsorption energy of the whole precursor, which is negative where it binds", "eV": {"r²SCAN+rVV10": -1.81, "optB88-vdW": -1.67, "rev-vdW-DF2": -1.32}, "agreement": "The slab's 3 methods with dispersion agree on the sign, and span 0.49 eV, or 27% of r²SCAN+rVV10's value."}, "held_by": "the charge that it has traded with the surface, with no bond or hydrogen bond, going by distances", "shortest_distances_Å": {"its Mo to an inhibitor's H": 2.9}, "height_of_its_Mo_above_the_undisturbed_layer's_highest_heavy_atom_Å": 0.1, "bader_charge_of_the_bound_molecule_e": -0.83, "notes": ["optB88-vdW's values are less sure, since the program warned of the bound precursor (density in vacuum).", "rev-vdW-DF2's values are less sure, since the program warned of the bound precursor (density in vacuum)."], "notes_on_the_results": {"doubts": ["The bound precursor is partly or wholly an ion, with no bond to the face or the layer. Such ions repel, so this binding holds only for about one to a cell, and doesn't show that they would fill the sites. No hybrid checked that transfer of charge, which semilocal functionals tend to overstate.", "The program warned of the electronic state or energy of the bound precursor (density in vacuum)."]}}, "reactions": [{"sort": "scission of its Mo–Cl bond", "equation": "MoOCl₄ → MoOCl₃* + Cl*", "outcome": "DFT relaxed its product. The proposed top lay beyond that, and DFT found no saddle or crest near it.", "doubts": ["Some of these results are doubtful; see the notes after them."], "values": [{"quantity": "reaction energy with all the products on the surface, from the layer and the gas apart", "eV": {"r²SCAN+rVV10": -3.08, "optB88-vdW": -2.8, "rev-vdW-DF2": -2.4}, "agreement": "The slab's 3 methods with dispersion agree on the sign, and span 0.68 eV, or 22% of r²SCAN+rVV10's value."}], "states": [{"state": "the products on the surface", "energy_eV": -3.08, "lengths_Å": {"Mo269–Cl271": 3.0, "Cl271–Ti133": 2.37}, "height_of_its_Mo_above_the_undisturbed_layer's_highest_heavy_atom_Å": -2.2, "bonded_neighbours_Å": {"Ti133": "N146 2.11, N151 2.11, N145 2.12, N150 2.13, N113 2.15, Cl271 2.37", "Mo269": "O270 1.65, C163 2.26, C164 2.28, Cl273 2.37, Cl274 2.42, Cl272 2.54", "Cl271": "Ti133 2.37"}, "bader_charges_e": {"Ti133": 1.96, "Mo269": 2.03, "Cl271": -0.67}, "work_function_eV": 4.61, "dipole_e_Å": -2.1}], "positions_Å": {"the products on the surface": "N113 12.02 2.67 10.26; Ti128 13.36 6.66 12.35; Ti133 12.05 2.67 12.41; N145 10.04 3.33 12.28; N146 12.70 4.67 12.25; N150 11.35 0.66 12.35; N151 14.05 1.99 12.30; C163 10.32 5.53 16.69; C164 10.86 6.06 15.51; Mo269 12.55 5.13 16.73; O270 12.82 6.44 17.71; Cl271 12.34 2.89 14.75; Cl272 13.76 6.20 14.77; Cl273 11.75 3.42 18.16; Cl274 14.64 3.92 16.96"}, "notes_on_the_results": {"doubts": ["No top was located before its product, and none is given. A constrained structure beyond that product stands in for one in its rates, which would be about the same without it.", "Bonds that the equation doesn't show have changed in the products on the surface (Ti129–C211 parted), and its energy includes that."]}}], "not_searched": ["No further reaction was searched, since in the learned potential the precursor reacts freely with the face itself."], "rates": {"celsius": [250, 400, 550], "gas_pressure_Pa": 10, "log10_collisions_with_a_site_per_second": [4.2, 4.1, 4.1], "the_whole_molecule": {"vibrations": "estimated", "entropy_of_adsorption_J_per_mol_K_at_400_C_and_1_bar": -166, "desorption": {"log10_prefactor_per_second_at_400_C": 16.6, "arrhenius_activation_energy_eV_at_400_C": {"r²SCAN+rVV10": 1.66, "rev-vdW-DF2": 1.17, "optB88-vdW": 1.52}, "log10_rate_constant_per_second": {"r²SCAN+rVV10": [0.5, 4.1, 6.4], "rev-vdW-DF2": [5.2, 7.8, 9.4], "optB88-vdW": [1.9, 5.2, 7.2], "spread": [4.7, 3.7, 3.0]}}, "log10_share_of_sites_taken_if_it_did_not_react": {"r²SCAN+rVV10": [0.0, -0.3, -2.3], "rev-vdW-DF2": [-1.1, -3.7, -5.3], "optB88-vdW": [0.0, -1.1, -3.2], "spread": [1.1, 3.4, 3.0]}}, "reactions": [{"equation": "MoOCl₄ → MoOCl₃* + Cl*", "note": "A constrained structure stands in for its transition state, so its rate is rough.", "vibrations": "from the clean face and estimated", "log10_chance_that_a_colliding_molecule_reacts_before_it_leaves": {"r²SCAN+rVV10": [0.0, 0.0, -0.5], "rev-vdW-DF2": [0.0, -1.4, -4.5], "optB88-vdW": [0.0, 0.0, -2.0], "spread": [0.0, 1.4, 4.0]}, "log10_rate_per_site_per_second": {"r²SCAN+rVV10": [4.2, 4.1, 3.6], "rev-vdW-DF2": [4.2, 2.7, -0.4], "optB88-vdW": [4.2, 4.1, 2.0], "spread": [0.0, 1.4, 4.0]}}]}}, "run_times": ["annealing of the layer with the learned potential PET-MAD and D3(BJ), 2 runs (268 to 280 atoms): 2,545 to 4,439 s each on 16 vCPUs (AMD EPYC, Intel Xeon).", "search for the precursor's poses on the layer with the learned potential PET-MAD and D3(BJ) (286 atoms): 684 s on 32 vCPUs (Intel Xeon).", "search for the precursor's reaction in the layer with the learned potential PET-MAD and D3(BJ), 2 runs (286 atoms): 2,814 to 4,327 s each on 32 vCPUs (AMD EPYC, Intel Xeon).", "r²SCAN+rVV10 relaxation of a molecule in the DFT code, with the learned potential PET-MAD choosing the steps (6 atoms): 19 s on 8 vCPUs (AMD EPYC).", "r²SCAN+rVV10 single point of a molecule in the DFT code, with a search for lower electronic states (6 atoms): 23 s on 8 vCPUs (AMD EPYC).", "r²SCAN+rVV10 relaxation, with the learned potential PET-MAD choosing the steps, 8 runs (274 to 286 atoms): 209 to 1,024 s each on 32 vCPUs (AMD EPYC, Intel Xeon).", "anneals by molecular dynamics, and relaxations with a learned potential, and not DFT, 6 runs (274 to 286 atoms): 145 to 258 s each on one shared H100.", "r²SCAN+rVV10 single point, with a search for lower electronic states, 14 runs (274 to 286 atoms): 509 to 3,463 s each on 32 vCPUs (AMD EPYC, Intel Xeon).", "r²SCAN+rVV10 relaxation, with the learned potential PET-MAD choosing the steps, 8 runs (268 to 280 atoms): 279 to 2,158 s each on 16 vCPUs (AMD EPYC, Intel Xeon).", "r²SCAN+rVV10 search for a saddle in the DFT code, with the learned potential PET-MAD choosing the steps, 2 runs (286 atoms): 1,664 to 1,699 s each on 32 vCPUs (AMD EPYC, Intel Xeon).", "r²SCAN+rVV10 held relaxation, with the learned potential PET-MAD choosing the steps, 4 runs (286 atoms): 474 to 1,177 s each on 32 vCPUs (AMD EPYC, Intel Xeon).", "rev-vdW-DF2 single point, with a search for lower electronic states, 8 runs (274 to 286 atoms): 335 to 798 s each on 32 vCPUs (AMD EPYC, Intel Xeon).", "optB88-vdW single point, with a search for lower electronic states, 9 runs (274 to 286 atoms): 314 to 1,680 s each on 32 vCPUs (AMD EPYC, Intel Xeon).", "rev-vdW-DF2 single point of a molecule in the DFT code, with a search for lower electronic states (6 atoms): 56 s on 8 vCPUs (Intel Xeon).", "optB88-vdW single point of a molecule in the DFT code, with a search for lower electronic states (6 atoms): 19 s on 8 vCPUs (AMD EPYC).", "search for the precursor's poses on the layer with the learned potential PET-MAD and D3(BJ) (274 atoms): 2,107 s on 16 vCPUs (Intel Xeon).", "search for the precursor's reaction in the layer with the learned potential PET-MAD and D3(BJ) (274 atoms): 7,810 s on 16 vCPUs (Intel Xeon).", "r²SCAN+rVV10 single point, with a search for lower electronic states, 4 runs (268 to 274 atoms): 1,446 to 3,967 s each on 16 vCPUs (AMD EPYC, Intel Xeon).", "r²SCAN+rVV10 search for a saddle in the DFT code, with the learned potential PET-MAD choosing the steps, 2 runs (274 atoms): 1,705 to 3,285 s each on 16 vCPUs (Intel Xeon).", "rev-vdW-DF2 single point, with a search for lower electronic states, 3 runs (268 to 274 atoms): 776 to 1,209 s each on 16 vCPUs (Intel Xeon).", "optB88-vdW single point, with a search for lower electronic states, 2 runs (268 to 274 atoms): 1,249 to 2,493 s each on 16 vCPUs (Intel Xeon).", "a run of the DFT code that needed more memory (274 atoms): 331 s on 16 vCPUs (AMD EPYC)."]}